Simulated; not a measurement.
{"formula": "Ba2AgS2I2", "space_group": "I4/mmm", "property": "optical response and colour of a metal", "method": {"name": "r²SCAN+rVV10", "program": "dft", "known_error": "In our tests on 21 metals, its reflectance near 633 nm missed the measured one by 4 percentage points in the median, but by 19 to 28 in copper, TiN and AuAl₂, and in an earlier test by 38 in VN."}, "notes": ["The spectrum is that of independent particles, without local fields or spin–orbit coupling. The free electrons' damping isn't calculated, but taken as 0.1 eV. The transitions between bands are smeared by 0.1 eV, and their lifetimes, which would smooth peaks and dips, are left out.", "A reflectance is a flat surface's at normal incidence, and the colour is that of its mirror reflection in daylight. They and ε are means over polarisations. The film is free-standing and has that mean ε, and the sunlight is AM1.5G. The sphere is far smaller than the wavelength, and a value for a range is a mean over photon energy. The dip is the lowest clear local minimum from 390 to 750 nm, and its place is only rough.", "The lowest plasmon is taken as the first energy at which ε₁ rises through zero with an ε₂ under 2, or under 5 if that zero is sharp. The strongest peak of energy loss can lie far higher. Over 8 eV ε₁ often grazes zero, so the plasmon can be many eV wide, and another zero could have counted. Its energy hasn't been tested against measurement."], "values": {"unscreened_plasma_energy_of_free_electrons_eV": 2.46, "least_unscreened_plasma_energy_over_polarisations_eV": 0.11, "polarisation_of_plasmon_and_onset": "across c", "lowest_plasmon_eV": 11.13, "interband_onset_eV": 0.97, "reflectance_percent": {"450 nm": 10, "550 nm": 11, "633 nm": 21, "650 nm": 23}, "permittivity_at_633_nm": {"ε1": 2.0, "ε2": 2.4}, "dip_in_reflectance": {"wavelength_nm": 490, "reflectance_percent": 9}, "interband_ε2": {"0.5 eV": 0.0, "0.75 eV": 0.03, "1 eV": 0.87, "1.25 eV": 1.8, "1.5 eV": 2.7, "2 eV": 2.0, "3 eV": 0.2, "5 eV": 5.1}, "colour_CIELAB": {"L*": 42, "a*": 14, "b*": 8, "C*": 16}, "sunlight_absorbed_by_an_opaque_piece_percent": 78, "daylight_through_a_10_nm_film_percent": 86, "width_of_hyperbolic_range_eV": 0.64, "absorption_of_a_small_sphere_in_water_um2_per_um3": {"400 to 700 nm": 8.1, "700 to 1350 nm": 9.5}, "mean_interband_ε2_from_800_to_2500_nm": 1.1}, "structure": {"cell": {"a": 4.922, "c": 18.21}, "sites": [["Ag", "2a", 0, 0, 0], ["Ba", "4e", 0, 0, 0.3859], ["S", "4c", 0, 0.5, 0], ["I", "4e", 0, 0, 0.1852]], "relaxed_in": "r²SCAN+rVV10", "starting_structure": "a calculated one, made by putting other elements into a structure from the Materials Project or the Crystallography Open Database and relaxing it with the learned potential PET-OMat"}, "ground_state": {"method": "r²SCAN+rVV10", "program": "dft", "energy_above_hull_meV_per_atom": 0, "magnetic_order": "none"}, "notes_on_the_results": {"notes": ["The free electrons' plasma energy is 2.46 eV (3.0 across c and 0.1 along c). The plasmon is given for light polarised across c, where the crystal conducts best. That polarisation's ε₁ first rises through zero at 1.04 eV, but with an ε₂ of 2.4 that is too damped to count as a plasmon. With such a loss a zero counts only if its width is under a fifth of its energy, and this one's width is 0.35 eV. The lowest zero that is sharp, or has little loss, is the plasmon at 11.13 eV.", "Up to 8 eV, the mean ε₂ of the transitions between bands has local peaks of 3.5 at 1.8 eV and 11 at 6.0 eV. For light polarised across c, the ε₂ of the transitions between bands first reaches 1 at 0.97 eV. A clear window, in which it stays under 1 just above the plasmon, is looked for only where the plasmon lies under 5 eV.", "At 633 nm, depending on the polarisation, it reflects 24% across c and 16% along c, a contrast of 8 points.", "Between 0.5 and 5 eV, a small sphere of it in water absorbs with its most prominent peak at 0.88 eV, where its cross-section for each volume is 36 μm² per μm³ and ε is −3.7 + 1.7i for the polarisation that absorbs most. The sphere's plasmon needs ε₁ near −3.5 and a small ε₂.", "From 0.3 eV, the lowest energy that is looked at, to 0.94 eV the crystal is hyperbolic: ε₁ is negative for one polarisation and positive for another, and in both larger in size than ε₂. The loss matters least at 0.64 eV, where ε is −15 + 3.4i across c and 5.1 + 0.00i along c. Its upper end is set by the negative ε₁, and just beyond it ε is −1.8 + 1.9i across c."]}, "run_times": {"this_property": ["r²SCAN+rVV10 single point with independent-particle optics (7 atoms, 392 k-points, 196-point k-mesh for the optics, 113 bands, k·p interpolation between the k-points): 2.1 min on 4 vCPUs (Intel Xeon)."]}}